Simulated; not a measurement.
{"formula": "PbBi4Te7", "space_group": "P-3m1", "property": "surface energy and band edges", "of": {"face": "(0 0 0 1)", "terminations": ["Te, with Bi at 1.70 Å, Te at 3.73 Å and Bi at 5.75 Å beneath it as cut", "Te, with Bi at 1.69 Å, Te at 3.72 Å and Pb at 5.68 Å beneath it as cut"]}, "method": {"name": "r²SCAN+rVV10 on a slab, with HSE06 for the band edges that are marked so", "program": "dft", "known_error": "In our tests on ten faces, ionisation energies were on average 0.4 eV off in HSE06 and 0.8 in r²SCAN, and up to 1.1 and 1.7 too low (MgO), and seven faces' affinities 0.3 and 0.4 eV off on average, and up to 0.9 and 1.2; the surface energy is untested."}, "notes": ["Layers, chains or molecules can stay where the learned potential left them, with forces under the limit, so the outer atoms' moves are unsure.", "The cut breaks no bond between nearest neighbours.", "The slab's two sides differ, so its energy and stress are their means, and any pair of numbers is in the order of the terminations.", "The slab is bare and stoichiometric. A learned potential (PET-OMat) chose its cut and starting positions, from which r²SCAN+rVV10 relaxed it, with its middle held. A reconstruction may have been missed.", "The remaining notes are on the crystal's structure and ground state.", "The ground state's two gaps alone don't show whether spin–orbit coupling has inverted the bands.", "Without spin–orbit coupling, the gap in r²SCAN+rVV10 of a compound of Pb, Bi or Po can be far wider than the real one, as it is in PbTe and Bi₂Te₃.", "With spin–orbit coupling a gap in r²SCAN+rVV10 is usually too narrow, unless the bands are inverted, so it needn't be nearer the real one than the gap without."], "caution": "Some of these results are doubtful; see the notes after them.", "values": {"mean_surface_energy_J_per_m2": 0.16, "cleavage_energy_meV_per_A2": 19.5, "ionisation_energy_eV": [5.19, 5.17], "electron_affinity_eV": [4.49, 4.46], "ionisation_energy_hse06_eV": [5.3, 5.28], "electron_affinity_hse06_eV": [4.44, 4.41], "mean_tensile_surface_stress_averaged_over_directions_N_per_m": 0.2, "outer_atoms_move_out_from_slab_middle_A": [{"Te": 0.01}, {"Te": -0.02}]}, "structure": {"cell": {"a": 4.423, "c": 24.685}, "sites": [["Pb", "1a", 0, 0, 0], ["Bi", "2d", "1/3", "2/3", 0.1616], ["Bi", "2d", "1/3", "2/3", 0.4179], ["Te", "1b", 0, 0, 0.5], ["Te", "2c", 0, 0, 0.2299], ["Te", "2d", "1/3", "2/3", 0.651], ["Te", "2d", "1/3", "2/3", 0.9207]], "relaxed_in": "r²SCAN+rVV10", "starting_structure": "a calculated one from the Materials Project", "slab": {"atoms": 24, "thickness_A": 49.4, "surface_cell": {"a": 4.42, "b": 4.42, "gamma": 120.0}}}, "ground_state": {"method": "r²SCAN+rVV10", "program": "dft", "energy_above_hull_meV_per_atom": 1, "magnetic_order": "none"}, "notes_on_the_results": {"notes": ["The values leave out spin–orbit coupling, which takes the crystal's gap from 0.71 to 0.06 eV, and can move both band edges. If it inverts the bands, the real face may have states that cross the gap."]}, "run_times": {"this_property": ["The learned potential PET-OMat, first guess at the structure, which DFT may not use (12 atoms): 8 s on 4 vCPUs (AMD EPYC).", "The learned potential PET-OMat, screening and relaxations of candidate slabs (at most 128 atoms, 14 faces): 5.0 min on 16 vCPUs (AMD EPYC).", "r²SCAN+rVV10 single point, 2 runs (24 atoms, 49 k-points, cell with vacuum): 17 to 20 s each on 16 vCPUs (AMD EPYC).", "r²SCAN+rVV10 single point (12 atoms, 16 k-points, cell with vacuum): 11 s on 4 vCPUs (AMD EPYC).", "r²SCAN+rVV10 single point, 2 runs (12 atoms): 12 s (98 k-points) and 21 s (49 k-points, cell with vacuum) on 4 vCPUs (Intel Xeon 6975P-C).", "r²SCAN+rVV10 relaxation in a fixed cell (12 atoms, 25 k-points, cell with vacuum, 5 steps): 41 s on 4 vCPUs (Intel Xeon Platinum 8175M).", "r²SCAN+rVV10 relaxation in a fixed cell (24 atoms, 25 k-points, cell with vacuum, 4 steps): 21 s on 16 vCPUs (AMD EPYC).", "r²SCAN+rVV10 single point with band energies (24 atoms, 49 k-points, bands at 16 k-points, cell with vacuum): 29 s on 16 vCPUs (AMD EPYC).", "r²SCAN+rVV10 single point with band energies, 2 runs (12 atoms, bands at 1 k-point): 12 s (36 k-points) and 15 s (98 k-points) on 4 vCPUs (AMD EPYC).", "HSE06 single point with band energies (12 atoms, 36 k-points, bands at 3 k-points): 36 s on 16 vCPUs (AMD EPYC).", "HSE06 single point (12 atoms, 16 k-points, cell with vacuum): 29 s on 16 vCPUs (AMD EPYC).", "Together these used 2.1 vCPU-hours."]}}